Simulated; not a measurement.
{"material": "Cu₂Sb with Ni on 2 of 16 Cu sites and Bi on 2 of 8 Sb sites", "family": "alloyed compounds of solder joints and wire bonds", "design": {"compound": "Cu2Sb", "pad_additive": "Ni", "pad_percent": 10, "solder_additive": "Bi", "solder_percent": 30}, "formula": "Cu7NiSb3Bi", "started_from": "a measured structure of the plain compound (Zeitschrift für Kristallographie 171, 23, 1985; Crystallography Open Database 9008317)", "space_group_of_that_start": "P4/nmm", "method": "r²SCAN, at 0 K, with the cell and atoms relaxed and without spin–orbit coupling", "check_against_measurements": {"summary": "For plain compounds the change of volume passed its check against diffraction, where differences between two missed by 1.6 percentage points (root mean square, 106 crystals), or 2.1 for those of Fe and Co (19). So did an additive's effect on it in alloys without Fe or Co, missing by 0.8 in 10 series. The heat was compared with calorimetry on 52 crystals, and on 11 additions, whose effects it missed by 3.7 kJ for each mole of atoms, against a bar of 2.5, and the energy above rivals is unchecked.", "properties": {"change of volume": {"bar": "missed, with an error in an additive's effect of 1.01 percentage points in alloys with Fe or Co, the only ones that missed, against a bar of 1 and 1.7 for predicting no change", "least_change_taken_as_resolved": "2.2 percentage points"}, "heat of reaction": {"bar": "missed, with an error in a change of 11 kJ for each mole of atoms, against a bar of 8 and 27 for predicting no change", "least_change_taken_as_resolved": "11.1 kJ/mol of atoms"}}}, "warnings": "The compound is in the lowest of the ordered structures that were tried, which isn't always the one that is known, and it may form only when hot or under pressure. Most measured compounds of Cu, Ni, Fe and Co give out more heat than is calculated, so a positive heat needn't mean that one doesn't form. The rivals are the elements and a list of binary compounds, calculated in the same way, with no solid solutions or ternary compounds. Phonons aren't tested.", "volume_change_on_forming_from_the_solid_elements_percent": -12.08, "heat_of_formation_kJ_per_mole_of_atoms": 2.83, "energy_above_its_rivals_kJ_per_mole_of_atoms": 7.53, "rivals_lowest_mixture_by_shares_of_the_atoms": {"Cu": 0.583, "Sb": 0.083, "Bi": 0.083, "NiSb2": 0.25}, "largest_move_of_an_atom_on_relaxing_angstrom": 0.25, "largest_strain_of_the_cells_shape_percent": 0.8, "passes_the_test_of_stability": true, "test_of_stability": "On relaxing, no atom moves by over 0.6 Å and the cell's shape strains by at most 12%. The crystal also lies at most 5 kJ for each mole of atoms above its rivals, or, if the compound without additives already lies above its own rivals, at most 5 kJ more than that.", "volume_cubic_angstrom_per_atom": 16.285, "density_g_per_cm3": 9.158, "structure_before_relaxing": {"cell_angstrom": [[5.6616, -5.6616, 0.0], [5.6616, 5.6616, 0.0], [-5.6616, 0.0, 6.1076]], "symbols": ["Cu", "Cu", "Cu", "Cu", "Bi", "Bi", "Cu", "Ni", "Cu", "Cu", "Sb", "Sb", "Ni", "Cu", "Cu", "Cu", "Sb", "Sb", "Cu", "Cu", "Cu", "Cu", "Sb", "Sb"], "fractional_positions": [[0.875, 0.625, -0.0], [0.625, 0.875, -0.0], [0.01, 0.01, 0.27], [0.99, 0.99, 0.73], [0.225, 0.225, 0.7], [0.775, 0.775, 0.3], [0.375, 0.625, 0.0], [0.125, 0.875, 0.0], [0.51, 0.01, 0.27], [0.49, 0.99, 0.73], [0.725, 0.225, 0.7], [0.275, 0.775, 0.3], [0.875, 0.125, 0.0], [0.625, 0.375, 0.0], [0.01, 0.51, 0.27], [0.99, 0.49, 0.73], [0.225, 0.725, 0.7], [0.775, 0.275, 0.3], [0.375, 0.125, 0.0], [0.125, 0.375, 0.0], [0.51, 0.51, 0.27], [0.49, 0.49, 0.73], [0.725, 0.725, 0.7], [0.275, 0.275, 0.3]]}, "structure_after_relaxing": {"cell_angstrom": [[5.6754, -5.6872, 0.0049], [5.6754, 5.6872, 0.0049], [-5.67, 0.0, 6.0494]], "symbols": ["Cu", "Cu", "Cu", "Cu", "Bi", "Bi", "Cu", "Ni", "Cu", "Cu", "Sb", "Sb", "Ni", "Cu", "Cu", "Cu", "Sb", "Sb", "Cu", "Cu", "Cu", "Cu", "Sb", "Sb"], "fractional_positions": [[0.87179, 0.61378, -0.00833], [0.61378, 0.87179, -0.00833], [-0.01063, -0.01063, 0.22951], [1.01063, 1.01063, 0.77049], [0.21794, 0.21794, 0.68555], [0.78206, 0.78206, 0.31445], [0.37373, 0.62627, -0.0], [0.13142, 0.86858, -0.0], [0.50694, 0.01093, 0.26823], [0.49306, 0.98907, 0.73177], [0.72931, 0.22153, 0.7062], [0.27069, 0.77847, 0.2938], [0.86858, 0.13142, -0.0], [0.62627, 0.37373, -0.0], [0.01093, 0.50694, 0.26823], [0.98907, 0.49306, 0.73177], [0.22153, 0.72931, 0.7062], [0.77847, 0.27069, 0.2938], [0.38622, 0.12821, 0.00833], [0.12821, 0.38622, 0.00833], [0.50742, 0.50742, 0.27068], [0.49258, 0.49258, 0.72932], [0.74084, 0.74084, 0.71733], [0.25916, 0.25916, 0.28267]]}, "additives_sites": "One ordered arrangement, the lowest that the learned potential PET-MAD found on relaxing candidates. It also gave the starting volume.", "run_times": ["search of arrangements with the learned potential PET-MAD (24 atoms): 82 s on 16 vCPUs (AMD EPYC).", "r²SCAN relaxation of the cell, 2 runs (24 atoms): 309 to 354 s each on 16 vCPUs (AMD EPYC).", "r²SCAN bands in the DFT code (24 atoms): 65 s on 16 vCPUs (AMD EPYC)."]}